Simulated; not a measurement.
{"formula": "Sc2Pt2Sn", "space_group": "C2/c", "property": "Mössbauer parameters", "of": {"nucleus": "119Sn"}, "method": {"name": "r²SCAN", "program": "dft", "known_error": "In our tests its isomer shifts missed 27 measured ones by 0.12 mm/s on average, and its splittings were typically a quarter off, and too large for tin(II)."}, "notes": ["The parameters are for atoms at rest. Velocities are for the γ ray of 23.87 keV. The splitting has the sign of eQVzz, for the excited level's tabulated quadrupole moment Q of −132 mb (Stone, IAEA, INDC(NDS)-0833, 2021).", "The isomer shift is against CaSnO₃ or SnO₂, from the density at the nucleus by a straight line that is fitted to the measured shifts of 27 sites. How well it ranks similar crystals hasn't been tested.", "Spin–orbit coupling is left out, which can move the gradients at and beside Pt and Sn. In our tests it moved some heavy elements' by next to nothing, and Bi's in Bi₂Se₃ by over half."], "caution": "The crystal's structure or ground state is in some doubt; see the notes after the results.", "structure": {"cell": {"a": 9.777, "b": 5.254, "c": 7.858, "beta": 107.64}, "sites": [["Sc", "8f", 0.1584, 0.1632, 0.1526], ["Pt", "8f", 0.1316, 0.3663, 0.4957], ["Sn", "4e", 0, 0.7237, 0.25]], "relaxed_in": "r²SCAN", "starting_structure": "a calculated one from the Alexandria database"}, "values": {"sites": {"Sn": {"isomer_shift_mm_per_s": 1.57, "quadrupole_splitting_mm_per_s": 0.22, "Vzz_1e21_V_per_m2": -2.68, "asymmetry": 0.06, "Vzz_axis": "at 51° to its shortest bond (to Pt)"}}}, "ground_state": {"method": "r²SCAN", "program": "dft", "energy_above_hull_meV_per_atom": 113, "magnetic_order": "none"}, "notes_on_the_results": {"notes": ["By Löwdin's projections, Sn's valence shell holds 1.42 s and 3.32 p electrons, of which the p orbital along the axis of Vzz holds 1.11 electrons, and the two across it 1.10 each on average. These counts move charge from anions to cations, so they compare only between sites with like neighbours, and to about 0.03 electron. In our tests an imbalance of under 0.2 electron followed the gradient poorly. In a few test crystals an s electron was worth about +3.6 mm/s of shift, and a p electron −0.4.", "The remaining notes are on the crystal's structure and ground state.", "Another structure of this formula, one built by analogy with a form of Sc₂Ni₂Sn, in space group P4/mbm, lies 79 meV per atom below the crystal."]}, "run_times": {"this_property": ["r²SCAN single point with electric field gradients, 2 runs (10 atoms): 22 s (1,008 k-points) and 50 s (2,304 k-points) on 16 vCPUs (Intel Xeon).", "r²SCAN single point (10 atoms, 480 k-points): 33 s on 16 vCPUs (Intel Xeon).", "Together these used 28 vCPU-minutes."]}}